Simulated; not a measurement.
{"material": "A monolayer of SiGeTe₂ (Si and Te above, Ge and Te below), of SnS's type", "series": ["Monolayers of SnS's type, with X and Te above, Ge and Te below: the element X changes", "Monolayers of SnS's type, with Si and Te above, X and Te below: the element X changes", "Monolayers of SnS's type, with Si and X above, Ge and X below: the element X changes", "Monolayers of SnS's type, with Si and X above, Ge and Te below: the element X changes", "Monolayers of SnS's type, with Si and Te above, Ge and X below: the element X changes"], "method": "Plane-wave PAW DFT in VASP, with static nuclei and a dipole correction, for a free-standing layer. It's relaxed in r²SCAN+rVV10 at 600 eV and 10×10 k-points, and everything is relaxed again in each of r²SCAN, PBEsol and LDA. In PBEsol and LDA, in which some of its forms have small gaps, the energies of its path and forms are instead from single points on those structures, with 20×20 k-points. The polar form's lattice is relaxed. HSE06 gives single points on the r²SCAN+rVV10 structures, at 350 eV and 8×8 k-points. Levels are generalised Kohn–Sham ones, on the mesh and the lines of symmetry, or for HSE06 on its mesh and at the main method's edges and valleys. Spin–orbit coupling is left out unless it's named, and starts with spin were tried in r²SCAN+rVV10. The layer's type of structure is assumed, and it may never have been made in that form. The polar form is tested by shaking it and relaxing it again without symmetry, in one cell. A reversal is the same in every cell, on the polar form's lattice. Its path is a climbing-image elastic band without symmetry, by way of the lowest of several forms that lie midway between the polarities. Any other of those that lies under that band's top gets a band too, and the lowest top, to within 1%, is the barrier. It's tested for a lower way beside it, by its curvatures or, if it's a midway form, by a shake. HSE06's barrier is only the highest of its energies at the summits and wells of r²SCAN+rVV10's path, and not its own saddle's. Real layers switch by nuclei and moving walls, so the barrier gives no coercive field or Curie temperature. The FFT grids are set by hand, so that compared runs share them, and VASP warns wherever one is under its accurate size.", "definitions": "The layer has two puckered planes, in a rectangular cell of 4 atoms. Its polar shift is the metals' along x (armchair), against the chalcogens that they face across the layer. The polarisation is the dipole per area, from Berry phases on the straight way from no shift, and the effective charge is a metal's share of that dipole over the shift. The potential's step is the electrostatic potential in the vacuum above less that below, and so is positive where the dipole points up. An electron's vacuum level is that much higher below than above. The barrier is the top of the path over the polar form, with that form's lattice held. A free lattice could instead turn its polar axis by way of the form with the shift along the diagonal, which lies far lower.", "known_errors": ["Against measurements, r²SCAN+rVV10's mean absolute error, as a share of their mean, is 0.4% for lattice constants (16 values; 8% in changes between like cases, with 15 of 16 the right way; mark met); 21% for polar displacements in the types of NbOI₂ and CuInP₂S₆ (8 values, mostly too low; 33% in changes between like cases, with 5 of 5 the right way; mark missed); 5% for the metals' pairing in NbOI₂'s type (3 values, mostly too high; 16% in changes between like cases, with 3 of 3 the right way; mark met); and it's right on whether one cell is polar, antipolar or centred for 17 of 17 compounds (mark met). The marks are our own, and were set beforehand. Nearly all those measurements are of bulk crystals, and some at room temperature. They don't include the lattices of SnS, SnSe, GeS or GeSe, on which the methods differ far more.", "Polarisations and barriers weren't checked against measurements. In an early sample of these monolayers, r²SCAN+rVV10's barriers differ from the RPA's by 4.6% (4 cases, mostly above, and 8% at worst). A barrier depends steeply on the lattice. Repeats with other shakes and four times the search found no lower form, and moved the relaxed barriers by up to 0.2 meV a cell in SnS, GeSe and In₂Se₃, and 2.5 meV (0.9%) in CuInP₂S₆.", "In an early sample, Quantum ESPRESSO differs from VASP by 0.1% (2 cases, mostly below, and 0.8% at worst) in the polarisation, and 3.0% (2 cases, and 47% at worst) in the barrier. Each such percentage is the sum of the differences' sizes over the sum of the values'. A later case can differ by more than the sample's worst.", "Band edges and gaps weren't checked against measurements. These methods' gaps, HSE06's included, are usually under a free layer's quasiparticle gap."], "doubts": ["Some of these results are doubtful; see the notes after them."], "verdict": {"r²SCAN+rVV10": "The polar form is a local minimum.", "r²SCAN": "The polar form is a local minimum.", "PBEsol": "The polar form is a local minimum.", "methods_agree_on_whether_it_has_a_stable_polar_form": "yes", "lower_forms": "Another form, listed below or met on the path of reversal, lies under it by at least 267 meV a cell in r²SCAN+rVV10, 279 meV a cell in r²SCAN, 139 meV a cell in PBEsol and 117 meV a cell in LDA."}, "form_relaxed_from_a_polar_start": {"r²SCAN+rVV10": {"lattice_A": [4.389, 4.122], "thickness_A": 2.89, "polar_shift_A": 0.355}, "r²SCAN": {"lattice_A": [4.48, 4.12], "thickness_A": 2.86, "polar_shift_A": 0.405}, "PBEsol": {"lattice_A": [4.208, 4.121], "thickness_A": 2.97, "polar_shift_A": 0.218}, "r²SCAN+rVV10_bonds_A": ["Ge: 1 Te at 2.70, 2 Te at 2.80, 2 Te at 3.26", "Si: 1 Te at 2.64, 2 Te at 2.75, 2 Te at 3.32"], "polarisation_pC_per_m": {"r²SCAN+rVV10": 427.0, "r²SCAN": 444.0, "PBEsol": 323.0, "HSE06": 416.0}, "effective_charge_e": {"r²SCAN+rVV10": 6.8, "r²SCAN": 6.3, "PBEsol": 8.0, "HSE06": 6.6}, "potential's_step_V": {"r²SCAN+rVV10": -0.188, "r²SCAN": -0.21, "PBEsol": -0.156, "HSE06": -0.216}, "gap_eV": {"r²SCAN+rVV10": 0.658, "r²SCAN": 0.752, "PBEsol": 0.407, "PBEsol with spin–orbit coupling": 0.382, "HSE06": 0.897}, "valence_and_conduction_edges_against_the_vacuum_above_eV": {"r²SCAN+rVV10": [-4.096, -3.438], "r²SCAN": [-4.189, -3.437], "PBEsol": [-3.912, -3.505], "PBEsol with spin–orbit coupling": [-3.885, -3.503], "HSE06": [-4.196, -3.3]}, "their_places": {"r²SCAN+rVV10": ["0.72 of the way from Γ to X", "0.85 of the way from Γ to Y"], "PBEsol with spin–orbit coupling": ["0.74 of the way from Γ to X", "0.85 of the way from Γ to Y"], "HSE06": ["0.75 of the way from Γ to X", "0.85 of the way from Γ to Y"]}}, "other_forms'_energies_on_that_lattice_meV_per_cell": {"with no polar shift": {"r²SCAN+rVV10": 146.84, "r²SCAN": 211.1, "PBEsol": 25.66, "HSE06": 174.62}, "with the shift turned along y": {"r²SCAN+rVV10": 105.03, "r²SCAN": 166.54, "PBEsol": 13.46}, "with the cell's two metals shifted opposite ways": {"r²SCAN+rVV10": "relaxes to the polar form", "r²SCAN": "relaxes to the polar form", "PBEsol": "relaxes to the polar form"}, "relaxed from a start with the two planes slid opposite ways, and the metals close together between the chalcogens": {"r²SCAN+rVV10": -266.75, "r²SCAN": -279.02, "PBEsol": -138.57}}, "other_forms'_energies_on_their_own_lattices_meV_per_cell": {"with no polar shift": {"r²SCAN+rVV10": 86.69, "r²SCAN": 105.44, "PBEsol": 17.47}, "with the shift along the diagonal": {"r²SCAN+rVV10": 31.46, "r²SCAN": 41.12, "PBEsol": 5.31}}, "reversal_with_the_lattice_held": {"methods_agree_that_the_top_is_above_the_polar_form": "yes", "route": {"r²SCAN+rVV10": "By the form with the shift turned along y, which is its top to within 0.5 meV.", "r²SCAN": "By the form with the shift turned along y, which is its top to within 0.5 meV.", "PBEsol": "By the form with the shift turned along y, which is its top to within 0.5 meV."}, "r²SCAN+rVV10_path": {"note": "The second half is the first one's image.", "distance_over_all_atoms_A": [0.0, 0.08, 0.17, 0.26, 0.37, 0.46], "energy_meV_per_cell": [0.0, 11.9, 43.2, 75.2, 99.6, 105.0], "polar_shift_A": [0.36, 0.31, 0.26, 0.19, 0.09, 0.0], "bonds_at_the_top_A": ["Ge: 1 Te at 2.68, 2 Te at 2.87, 2 Te at 3.18", "Si: 1 Te at 2.62, 2 Te at 2.83, 2 Te at 3.24"], "largest_force_left_at_the_top_eV_per_A": 0.002}}, "other_forms_in_larger_cells": {"search": "The learned potential PET-MAD relaxed 96 shaken starts in cells of 1×1, 2×1, 1×2, 3×1 and 2×2, on the polar form's lattice. r²SCAN+rVV10 then roughly relaxed its lowest other forms, which can lead back to one that is listed above.", "r²SCAN+rVV10": [{"cell": "2×2", "energy_over_the_polar_form_meV_per_cell": 0.0, "space_group_within_0.1_A": "Pm", "size_of_its_step_V": 0.19, "thickness_A": 2.9}]}, "r²SCAN+rVV10_structure_relaxed_from_a_polar_start": {"cell_A": [[4.3887, 0.0, 0.0], [0.0, 4.1223, 0.0], [0.0, 0.0, 17.0]], "fractional_positions": {"Si": "0.0888 0.0000 0.5686", "Ge": "0.5831 0.5000 0.4278", "Te": "0.4994 0.5000 0.5851; 0.0105 0.0000 0.4149"}}, "notes_on_the_results": {"doubts": ["In r²SCAN+rVV10, r²SCAN and LDA the Berry phase can't be followed from no shift, as when the gap closes on the way. A polarisation is then given only if its last points are smooth, on the smallest branch that points the way in which it grows.", "In r²SCAN+rVV10 and r²SCAN the gap closes with no polar shift or at the top, so those energies depend more on the k-mesh.", "In r²SCAN+rVV10, r²SCAN, PBEsol and LDA the form with slid planes has little or no gap, so its energy depends more on the k-mesh."]}, "run_times": ["r²SCAN+rVV10 relaxation in VASP, 11 runs (4 atoms): 241 to 5,226 s each on 16 vCPUs (AMD EPYC, Intel Xeon).", "r²SCAN+rVV10 single point and bands in VASP (4 atoms): 118 s on 32 vCPUs (AMD EPYC).", "r²SCAN+rVV10 relaxation in VASP (4 atoms): 904 s on 8 vCPUs (AMD EPYC).", "r²SCAN+rVV10 elastic band in VASP (4 atoms): 1,064 s on 32 vCPUs (AMD EPYC).", "r²SCAN+rVV10 Berry phases in VASP (4 atoms): 445 s on 32 vCPUs (AMD EPYC).", "r²SCAN relaxation in VASP, 9 runs (4 atoms): 311 to 1,452 s each on 16 vCPUs (AMD EPYC, Intel Xeon).", "r²SCAN single point and bands in VASP (4 atoms): 100 s on 32 vCPUs (AMD EPYC).", "r²SCAN relaxation in VASP (4 atoms): 381 s on 8 vCPUs (AMD EPYC).", "r²SCAN elastic band in VASP (4 atoms): 1,665 s on 32 vCPUs (AMD EPYC).", "r²SCAN Berry phases in VASP (4 atoms): 398 s on 32 vCPUs (Intel Xeon).", "PBEsol relaxation in VASP, 8 runs (4 atoms): 142 to 592 s each on 8 vCPUs (AMD EPYC, Intel Xeon).", "PBEsol single point and bands in VASP (4 atoms): 133 s on 16 vCPUs (AMD EPYC).", "PBEsol single point and bands with spin–orbit coupling in VASP (4 atoms): 357 s on 32 vCPUs (AMD EPYC).", "PBEsol relaxation in VASP, 2 runs (4 atoms): 300 to 302 s each on 16 vCPUs (AMD EPYC, Intel Xeon).", "PBEsol elastic band in VASP (4 atoms): 487 s on 32 vCPUs (Intel Xeon).", "PBEsol Berry phases in VASP (4 atoms): 293 s on 16 vCPUs (AMD EPYC).", "PBEsol single points in VASP, 8 runs (4 atoms): 64 to 164 s each on 16 vCPUs (AMD EPYC, Intel Xeon).", "PBEsol single points in VASP, 5 runs (4 atoms): 69 to 105 s each on 32 vCPUs (AMD EPYC, Intel Xeon).", "LDA relaxation in VASP, 8 runs (4 atoms): 141 to 656 s each on 8 vCPUs (AMD EPYC, Intel Xeon).", "LDA single point and bands in VASP (4 atoms): 79 s on 16 vCPUs (AMD EPYC).", "LDA relaxation in VASP, 2 runs (4 atoms): 324 to 332 s each on 16 vCPUs (AMD EPYC).", "LDA elastic band in VASP (4 atoms): 761 s on 32 vCPUs (AMD EPYC).", "LDA Berry phases in VASP (4 atoms): 202 s on 16 vCPUs (Intel Xeon).", "LDA single points in VASP, 8 runs (4 atoms): 68 to 154 s each on 16 vCPUs (AMD EPYC, Intel Xeon).", "LDA single points in VASP, 5 runs (4 atoms): 56 to 89 s each on 32 vCPUs (AMD EPYC, Intel Xeon).", "HSE06 single point in VASP, 3 runs (4 atoms): 455 to 672 s each on 32 vCPUs (AMD EPYC).", "r²SCAN+rVV10 single points with spin in VASP, 2 runs (4 atoms): 398 to 429 s each on 16 vCPUs (AMD EPYC, Intel Xeon).", "HSE06 Berry phases in VASP (4 atoms): 946 s on 16 vCPUs (AMD EPYC).", "a search for other forms with the learned potential PET-MAD (16 atoms): 68 s on 16 vCPUs (AMD EPYC).", "r²SCAN+rVV10 relaxation in VASP, 2 runs (16 atoms): 890 to 2,043 s each on 32 vCPUs (AMD EPYC, Intel Xeon).", "r²SCAN+rVV10 single points in VASP (16 atoms): 789 s on 32 vCPUs (AMD EPYC)."]}